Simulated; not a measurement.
{"formula": "Cs2PaI5Br", "space_group": "I4mm", "property": "band gap", "method": {"name": "HSE06, without phonons or spin–orbit coupling", "program": "our DFT code", "known_error": "We have no test on such magnets, and in our tests on four magnetic dioxides of actinides HSE06 missed the measured gap by 0.3 eV on average."}, "notes": ["Whether the gap is direct is judged in the zone of the magnetic cell, which is twice as large as the crystal's primitive cell and folds its bands.", "Spin–orbit coupling, which is left out, splits a partly filled f shell, and may change this gap markedly.", "The remaining notes are on the crystal's structure and ground state.", "Few compounds of Pa have been made, so a missing competing phase is likelier than usual.", "A partly filled 5f shell has several states in r²SCAN, and a calculation can end in one that is up to 0.1 eV per atom above the lowest, with another gap and another ranking of the magnetic orders.", "r²SCAN puts the filled 5f levels of protactinium too high and the empty ones too low, so the real gap may be much wider than r²SCAN's, as it was by 1.5 to 2 eV in our tests of three dioxides.", "r²SCAN+rVV10 can choose the wrong magnetic order, or give one to a crystal that really has none."], "caution": "The crystal's structure or ground state is in some doubt; see the notes after the results.", "structure": {"cell": {"a": 8.392, "c": 11.538}, "sites": [["Cs", "4b", 0, 0.5, 0], ["Pa", "2a", 0, 0, 0.2454], ["I", "2a", 0, 0, 0.5066], ["I", "8c", 0.2551, 0.2551, 0.2513], ["Br", "2a", 0, 0, 0.0049]], "relaxed_in": "r²SCAN+rVV10", "starting_structure": "a calculated one from the Alexandria database"}, "values": {"band_gap_eV": 3.24, "gap_type": "direct", "least_direct_gap_eV": 3.24, "band_gap_with_spin_orbit_eV": null}, "ground_state": {"method": "r²SCAN+rVV10", "program": "our DFT code", "energy_above_hull_meV_per_atom": 3, "band_gap_eV": 1.17, "band_gap_with_spin_orbit_eV": 0.97, "magnetic_order": "antiferromagnetic"}, "repeats": [{"of": "relaxation and ground state", "report": ["Where the record gives no value, any figure that this repeat has for it isn't a value either.", "VASP relaxed Cs₂PaI₅Br again in r²SCAN+rVV10, from our DFT code's structure but with its own starting spins, with VASP's own PAW files and energies of the elements. Our DFT code's values are in brackets.", "It has space group I4mm, with a = 8.408 Å (8.392 Å), c = 11.562 Å (11.538 Å), and no atom shifted by more than 0.005 Å within the cell.", "Formation energy: −1.593 eV per atom (−1.585).", "Volume: 45.40 Å³ per atom (45.14).", "Gap in HSE06: 3.20 eV (3.24).", "Gap in r²SCAN+rVV10: 1.17 eV (1.17).", "Net moment: 1.00 μB per formula unit (0.00).", "Largest site moment: 0.99 μB (0.98).", "Magnetism: undecided, since the lowest states are too close to rank with confidence. One has opposed spins and no net moment, and the results here are for another, which is ferromagnetic, with a net moment of 1.00 μB per formula unit (μ₀M = 0.029 T). The moments within atomic spheres, whose radii are about 0.4 of each atom's shortest bond and so grow with it, are Pa 0.99 μB. The spins lie 8.3 Å or more apart and hardly couple, so they would be paramagnetic at all but the lowest temperatures.", "No state is clearly lower than this one, of those found from four collinear starts. On the structure relaxed from parallel spins, rougher runs with fewer k-points give the states these energies in meV per Pa, by the share of Pa–Pa pairs that are opposed: half at 8.29 Å, −0.8; all at 8.29 Å, −0.8; parallel, 0; no moments, +651. With each relaxed and with the full k-points, the best other state lies 0.7 meV per Pa lower. That is within these runs' error, and here parallel spins are shown. The gap depends on the order: in r²SCAN+rVV10 and on the same k-points, the other state, with opposed spins and no net moment, has a gap that is 0.07 eV wider. In the list, the state at +651 is a metal."], "run_times": {"this_calculation": ["The learned potential PET-OMat, finite-difference Hessian to precondition DFT's relaxation, 4 runs: from 6 s (9 atoms) to 6 s (18 atoms) on 4 vCPUs (AMD EPYC), summing to 24 s."]}}], "notes_on_the_results": {"notes": ["HSE06 with spin–orbit coupling isn't set up here for magnets. The change that the coupling makes in r²SCAN+rVV10 would leave a gap of 3.04 eV, but what it does to this partly filled shell there needn't hold in HSE06.", "The remaining notes are on the crystal's structure and ground state.", "The ground state's moments on protactinium are the spins alone, without the orbital moments that spin–orbit coupling brings. The real moments on protactinium, and their order, may be quite different, or they may vanish.", "The spins lie 8.3 Å or more apart and hardly couple, so they would be paramagnetic at all but the lowest temperatures."]}, "run_times": {"this_property": ["Our DFT code, HSE06 single point with band energies, 2 runs (18 atoms, 8 k-points, bands at 5 k-points, spin-polarised): 6.3 to 6.9 min each on 32 vCPUs (Intel Xeon).", "Our DFT code, PBEsol+U single point, 2 runs (18 atoms, 4 k-points, spin-polarised): 18 to 26 s each on 4 vCPUs (Intel Xeon).", "Our DFT code, PBEsol+U search for the lowest filling of the orbitals (18 atoms, 4 k-points, spin-polarised, light settings): 14 s on 4 vCPUs (Intel Xeon).", "Together these used 7.1 vCPU-hours."]}}